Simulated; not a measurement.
{"material": "amorphous Al₀.₆Hf₀.₄O₁.₇ on Si", "family": "amorphous insulators on silicon, germanium and other cubic channels", "design": {"channel": "Si", "host": "Al", "guest": "Hf", "share": 0.4, "nitrogen": 0}, "what": "one periodic stack of amorphous Al₀.₆Hf₀.₄O₁.₇ and Si(001), with two interfaces", "formula": "Al28Hf19O96Si88", "method": "A stack is periodic, with two abrupt interfaces on Si(001), and has no native oxide, interlayer, hydrogen or fixed charge. The insulator has just enough extra anions to take the electrons of the faces' cut bonds. The insulator was melted and quenched between the faces by the learned potential PET-MAD, with every mass set to 25 u, under restraints that keep the channel whole, its back bonds free of anions, the anions apart and the film unpolarised. Then r²SCAN relaxed it for up to about eight steps at one k-point, with the channel's inner planes held, and lined up the two sides by the potentials at their atoms. The insulator's edges are medians over 6 cells of the glass alone, which PET-MAD quenched and r²SCAN relaxed. They are from PBE0 with 1/ε∞ of exact exchange, in one snapshot of PET-MAD's zero-point and 300 K vibrations. The channel's edges are HSE06's at r²SCAN's lattice, with the valence edge raised as spin–orbit coupling raises r²SCAN's. The code is our DFT code, but for the channel's lattice and spin–orbit shift and the glass's ε∞, which are VASP's.", "check_against_measurements": {"summary": "This method failed its check, against internal photoemission from one group on 12 channels and photoemission from seven groups on silicon. Between channels, a change in the insulator's conduction edge over the channel's valence edge was 0.68 eV off (root mean square), where 0.5 was allowed and predicting no change gives 0.70. A change of insulator was 0.69 eV off for electrons, against 0.64, and 0.87 for holes, against 0.92. Without silica, both were about twice as far off as predicting no change. Against internal photoemission, the conduction edges of insulators other than silica lay 0.5 eV too low on silicon, on average, and 0.5 eV too high on germanium. Barriers for holes were 0.7 eV too high on average, and Al₂O₃'s and HfO₂'s on silicon 0.9 to 2.3 eV too high. Nine of the alloy channels weren't compared, SiGe among them. The channel's gap, which the barrier for electrons subtracts, is unchecked, as are the density, the permittivity and the bonds.", "properties": {}}, "caveats": ["The potential feels no long-range field, and it sets where the ions near the interface end up, and so the interface's dipole. Melting eight pairs again in r²SCAN moved their mean barriers by up to 0.7 eV, and the standard errors leave that out.", "A stack has a gap if r²SCAN gives it over 0.3 eV at its one k-point. The others are averaged in, and the mean is unsound if they are the majority.", "By our own rule, a cell is partly crystallised if its cations' strongest Bragg peak is over half a perfect crystal's. Glassy ones have 0.15 to 0.4 of it, and some lie between.", "The hybrid's gaps of these glasses can miss those of real films by about 2 eV either way. Silica's is 9.9 eV against a measured 8.9 (Afanas'ev and Stesmans, 2000)."], "why_null": "On silicon, melts by this potential put the conduction edges of Al₂O₃, AlN and ZrO₂ 0.9 to 1.7 eV below those from internal photoemission, so such melts' barriers are left null where the cations are mostly Al or mostly Zr.", "against_photoemission": "This very pair wasn't compared. In the check's Al₂Hf₂O₇ on Si, the insulator's conduction edge over the channel's valence edge is 0.76 eV below one group's measured value, and the barrier for holes is 1.77 eV above one group's measured value. This design may miss by another amount.", "this_stack": {"electron_barrier_ev": null, "hole_barrier_ev": null, "r2scan_gap_at_one_k_point_ev": 1.245}, "mean_of_all_stacks": {"electron_barrier_ev": null, "hole_barrier_ev": null, "percent_with_a_gap": 100.0}, "partly_crystallised": false, "strongest_bragg_peak_of_the_cations": 0.284, "mean_atom_of_the_channel_faces": {"bonds_to_insulator_anions": 2.0, "bonds_to_insulator_cations": 0.0, "bonds_along_the_face": 0.0, "share_with_under_four_bonds": 0.0}, "largest_force_left_ev_angstrom": 0.113, "quench_ps": 13.8, "structure_from_learned_potential": {"lattice_angstrom": [[10.88, 0.0, 0.0], [0.0, 10.88, 0.0], [0.0, 0.0, 30.932]], "sites_fractional": [["Si", 0.0332, 0.0104, 0.4384], ["Si", 0.2254, 0.2329, 0.4402], ["Si", 0.0271, 0.5181, 0.4374], ["Si", 0.2371, 0.7229, 0.4406], ["Si", 0.5206, 0.0372, 0.4425], ["Si", 0.7362, 0.2352, 0.4374], ["Si", 0.5437, 0.5347, 0.445], ["Si", 0.7356, 0.7566, 0.4374], ["Si", 0.128, 0.3754, 0.3939], ["Si", 0.3768, 0.1345, 0.3972], ["Si", 0.1387, 0.8711, 0.3953], ["Si", 0.3847, 0.6207, 0.399], ["Si", 0.6304, 0.3832, 0.3973], ["Si", 0.8798, 0.119, 0.397], ["Si", 0.6162, 0.886, 0.3956], ["Si", 0.8789, 0.6337, 0.3977], ["Si", 0.9987, 0.2497, 0.352], ["Si", 0.2576, 0.0032, 0.3522], ["Si", 0.0037, 0.7535, 0.3521], ["Si", 0.2568, 0.5009, 0.3524], ["Si", 0.5019, 0.2578, 0.3529], ["Si", 0.7507, 0.001, 0.3519], ["Si", 0.498, 0.752, 0.3526], ["Si", 0.756, 0.5051, 0.3527], ["Si", 0.125, 0.125, 0.3078], ["Si", 0.375, 0.375, 0.3078], ["Si", 0.125, 0.625, 0.3078], ["Si", 0.375, 0.875, 0.3078], ["Si", 0.625, 0.125, 0.3078], ["Si", 0.875, 0.375, 0.3078], ["Si", 0.625, 0.625, 0.3078], ["Si", 0.875, 0.875, 0.3078], ["Si", 0.0, 0.0, 0.2638], ["Si", 0.25, 0.25, 0.2638], ["Si", 0.0, 0.5, 0.2638], ["Si", 0.25, 0.75, 0.2638], ["Si", 0.5, 0.0, 0.2638], ["Si", 0.75, 0.25, 0.2638], ["Si", 0.5, 0.5, 0.2638], ["Si", 0.75, 0.75, 0.2638], ["Si", 0.125, 0.375, 0.2198], ["Si", 0.375, 0.125, 0.2198], ["Si", 0.125, 0.875, 0.2198], ["Si", 0.375, 0.625, 0.2198], ["Si", 0.625, 0.375, 0.2198], ["Si", 0.875, 0.125, 0.2198], ["Si", 0.625, 0.875, 0.2198], ["Si", 0.875, 0.625, 0.2198], ["Si", 0.0, 0.25, 0.1759], ["Si", 0.25, 0.0, 0.1759], ["Si", 0.0, 0.75, 0.1759], ["Si", 0.25, 0.5, 0.1759], ["Si", 0.5, 0.25, 0.1759], ["Si", 0.75, 0.0, 0.1759], ["Si", 0.5, 0.75, 0.1759], ["Si", 0.75, 0.5, 0.1759], ["Si", 0.125, 0.125, 0.1319], ["Si", 0.375, 0.375, 0.1319], ["Si", 0.125, 0.625, 0.1319], ["Si", 0.375, 0.875, 0.1319], ["Si", 0.625, 0.125, 0.1319], ["Si", 0.875, 0.375, 0.1319], ["Si", 0.625, 0.625, 0.1319], ["Si", 0.875, 0.875, 0.1319], ["Si", 0.0074, 0.9944, 0.0886], ["Si", 0.2487, 0.2521, 0.0887], ["Si", 0.0029, 0.4974, 0.0874], ["Si", 0.2515, 0.7492, 0.0869], ["Si", 0.5, 0.9999, 0.0866], ["Si", 0.7516, 0.2468, 0.0871], ["Si", 0.5036, 0.4935, 0.0874], ["Si", 0.7489, 0.7492, 0.089], ["Si", 0.1252, 0.3717, 0.0421], ["Si", 0.3721, 0.1291, 0.045], ["Si", 0.13, 0.8724, 0.0414], ["Si", 0.377, 0.6209, 0.0444], ["Si", 0.6255, 0.3653, 0.0413], ["Si", 0.8822, 0.1189, 0.0463], ["Si", 0.6246, 0.8702, 0.0433], ["Si", 0.8745, 0.6228, 0.0464], ["Si", 0.0175, 0.2243, 0.9997], ["Si", 0.2326, 0.0262, 0.9997], ["Si", 0.9812, 0.76, 0.0018], ["Si", 0.2749, 0.4762, 0.0007], ["Si", 0.4791, 0.2587, 0.9967], ["Si", 0.7822, 0.9688, 0.005], ["Si", 0.524, 0.7184, 0.0006], ["Si", 0.7347, 0.5161, 0.0023], ["Hf", 0.2652, 0.8096, 0.7525], ["Hf", 0.0556, 0.036, 0.7373], ["O", 0.7896, 0.4094, 0.8013], ["O", 0.4568, 0.8102, 0.7648], ["Al", 0.2837, 0.4181, 0.9081], ["Hf", 0.3501, 0.412, 0.6732], ["O", 0.8793, 0.6727, 0.7159], ["O", 0.5245, 0.0104, 0.7956], ["O", 0.7298, 0.1838, 0.8071], ["Al", 0.9522, 0.882, 0.6489], ["O", 0.954, 0.1851, 0.8433], ["O", 0.5185, 0.4977, 0.4953], ["O", 0.2788, 0.3502, 0.8016], ["O", 0.0145, 0.9308, 0.8547], ["O", 0.5128, 0.7424, 0.8407], ["O", 0.4036, 0.223, 0.7206], ["Hf", 0.1134, 0.7965, 0.8366], ["Al", 0.394, 0.3372, 0.7623], ["Hf", 0.888, 0.8056, 0.7561], ["O", 0.8533, 0.0867, 0.5335], ["O", 0.5643, 0.4422, 0.5817], ["O", 0.0977, 0.8319, 0.6314], ["O", 0.1886, 0.4327, 0.5544], ["Al", 0.8578, 0.3605, 0.9261], ["Al", 0.8235, 0.2905, 0.8424], ["O", 0.4615, 0.0074, 0.4892], ["Al", 0.9013, 0.5844, 0.6694], ["Hf", 0.8999, 0.5493, 0.8323], ["O", 0.2231, 0.5209, 0.9498], ["O", 0.9577, 0.4154, 0.5661], ["O", 0.0444, 0.4438, 0.7951], ["O", 0.5771, 0.0762, 0.5702], ["O", 0.1085, 0.1848, 0.7729], ["Hf", 0.5555, 0.2565, 0.5925], ["Hf", 0.1028, 0.396, 0.6129], ["O", 0.6319, 0.6198, 0.99], ["O", 0.3332, 0.2737, 0.9154], ["O", 0.438, 0.4669, 0.7295], ["O", 0.2136, 0.6623, 0.792], ["O", 0.2879, 0.5273, 0.6302], ["O", 0.6716, 0.3147, 0.7196], ["Hf", 0.4023, 0.7412, 0.8952], ["Al", 0.3316, 0.7731, 0.5389], ["Hf", 0.8206, 0.3089, 0.6743], ["Hf", 0.1389, 0.2291, 0.8373], ["O", 0.5219, 0.1761, 0.9549], ["O", 0.6763, 0.641, 0.5797], ["O", 0.0714, 0.6113, 0.8671], ["O", 0.2964, 0.7645, 0.486], ["Al", 0.5554, 0.5668, 0.5437], ["O", 0.0045, 0.9459, 0.4841], ["O", 0.8803, 0.8647, 0.9883], ["Al", 0.7851, 0.1244, 0.7573], ["Hf", 0.8801, 0.2733, 0.5339], ["O", 0.8717, 0.7409, 0.6334], ["O", 0.655, 0.064, 0.729], ["O", 0.0825, 0.864, 0.7657], ["Hf", 0.7581, 0.0524, 0.591], ["O", 0.0285, 0.6587, 0.5497], ["O", 0.731, 0.0345, 0.9627], ["O", 0.1215, 0.1274, 0.4493], ["O", 0.2186, 0.0405, 0.6242], ["Hf", 0.0517, 0.3462, 0.7407], ["O", 0.6926, 0.1761, 0.6469], ["O", 0.1308, 0.6206, 0.4527], ["O", 0.7046, 0.8168, 0.7772], ["O", 0.7904, 0.4686, 0.9575], ["O", 0.6633, 0.8979, 0.6211], ["Al", 0.7514, 0.7759, 0.5965], ["Al", 0.6423, 0.6907, 0.811], ["O", 0.5807, 0.8242, 0.6998], ["O", 0.8872, 0.0095, 0.7801], ["O", 0.2052, 0.3945, 0.715], ["O", 0.7789, 0.8393, 0.4775], ["Al", 0.4352, 0.0506, 0.542], ["O", 0.1222, 0.1229, 0.9869], ["O", 0.5246, 0.145, 0.8689], ["Al", 0.5287, 0.9028, 0.6535], ["O", 0.325, 0.6875, 0.7091], ["O", 0.4727, 0.0525, 0.6668], ["O", 0.3872, 0.3816, 0.9866], ["O", 0.7407, 0.2554, 0.574], ["O", 0.0384, 0.5644, 0.6357], ["O", 0.28, 0.8758, 0.8152], ["O", 0.2422, 0.2838, 0.6417], ["Al", 0.5688, 0.1588, 0.8151], ["O", 0.1567, 0.3822, 0.8735], ["O", 0.9951, 0.4515, 0.4836], ["O", 0.7927, 0.3003, 0.4805], ["Al", 0.5699, 0.1823, 0.6922], ["Hf", 0.2083, 0.5104, 0.826], ["Al", 0.3763, 0.6614, 0.6177], ["Al", 0.8964, 0.0278, 0.8405], ["O", 0.4644, 0.7433, 0.9532], ["O", 0.0306, 0.6903, 0.9593], ["O", 0.6419, 0.6474, 0.4544], ["O", 0.2383, 0.1025, 0.86], ["O", 0.5309, 0.3083, 0.7922], ["O", 0.956, 0.7135, 0.8062], ["O", 0.9332, 0.0272, 0.6216], ["O", 0.4431, 0.67, 0.5618], ["Hf", 0.6685, 0.1097, 0.9106], ["Al", 0.6371, 0.5353, 0.6224], ["O", 0.7621, 0.0117, 0.8696], ["O", 0.5133, 0.5977, 0.6534], ["O", 0.7521, 0.2645, 0.8959], ["O", 0.304, 0.9981, 0.9552], ["O", 0.9336, 0.9234, 0.7029], ["Hf", 0.3669, 0.1012, 0.9061], ["Al", 0.079, 0.6922, 0.6008], ["O", 0.9613, 0.2751, 0.9551], ["O", 0.393, 0.8232, 0.636], ["O", 0.7477, 0.6294, 0.8457], ["O", 0.2627, 0.2779, 0.4878], ["O", 0.9358, 0.4381, 0.7017], ["Al", 0.4417, 0.8915, 0.8235], ["Al", 0.0503, 0.5117, 0.5317], ["Al", 0.0675, 0.1312, 0.6241], ["O", 0.2193, 0.7621, 0.8968], ["O", 0.8972, 0.2059, 0.7263], ["Al", 0.2409, 0.2756, 0.5429], ["O", 0.8151, 0.8816, 0.5617], ["O", 0.4964, 0.3027, 0.651], ["O", 0.2452, 0.9805, 0.7213], ["O", 0.7678, 0.4876, 0.6499], ["Al", 0.8678, 0.9306, 0.5109], ["O", 0.6332, 0.1341, 0.4529], ["O", 0.3384, 0.5457, 0.8749], ["Al", 0.5903, 0.9162, 0.7503], ["Hf", 0.4976, 0.6557, 0.7201], ["Hf", 0.2916, 0.1171, 0.6789], ["O", 0.1005, 0.1331, 0.6846], ["Al", 0.2529, 0.8877, 0.6107], ["O", 0.1078, 0.2129, 0.572], ["Al", 0.652, 0.4081, 0.7692], ["O", 0.3404, 0.9266, 0.5596], ["O", 0.429, 0.9213, 0.8812], ["O", 0.2393, 0.7298, 0.5854], ["Al", 0.1309, 0.6421, 0.9211], ["O", 0.6115, 0.5749, 0.7691], ["O", 0.9704, 0.2725, 0.636], ["O", 0.9048, 0.4128, 0.8751], ["O", 0.3888, 0.2079, 0.5595]]}, "structure_after_r2scan": {"lattice_angstrom": [[10.88, 0.0, 0.0], [0.0, 10.88, 0.0], [0.0, 0.0, 30.932]], "sites_fractional": [["Si", 0.0308, 0.0086, 0.438], ["Si", 0.2215, 0.2313, 0.4395], ["Si", 0.0242, 0.5168, 0.4366], ["Si", 0.2335, 0.7206, 0.4393], ["Si", 0.5182, 0.0357, 0.4416], ["Si", 0.7333, 0.2319, 0.4363], ["Si", 0.5398, 0.5332, 0.4439], ["Si", 0.7319, 0.7536, 0.437], ["Si", 0.1252, 0.3741, 0.3937], ["Si", 0.3743, 0.1336, 0.3973], ["Si", 0.1359, 0.8699, 0.395], ["Si", 0.3823, 0.6193, 0.3985], ["Si", 0.6286, 0.382, 0.3972], ["Si", 0.8777, 0.117, 0.3969], ["Si", 0.614, 0.8841, 0.3956], ["Si", 0.8763, 0.6326, 0.3979], ["Si", 0.997, 0.2476, 0.3517], ["Si", 0.2558, 0.002, 0.352], ["Si", 0.0017, 0.7518, 0.3518], ["Si", 0.2548, 0.4995, 0.3519], ["Si", 0.5006, 0.2562, 0.3526], ["Si", 0.7488, 0.9994, 0.3517], ["Si", 0.4969, 0.7506, 0.3522], ["Si", 0.7546, 0.5041, 0.3525], ["Si", 0.125, 0.125, 0.3078], ["Si", 0.375, 0.375, 0.3078], ["Si", 0.125, 0.625, 0.3078], ["Si", 0.375, 0.875, 0.3078], ["Si", 0.625, 0.125, 0.3078], ["Si", 0.875, 0.375, 0.3078], ["Si", 0.625, 0.625, 0.3078], ["Si", 0.875, 0.875, 0.3078], ["Si", 0.0, 0.0, 0.2638], ["Si", 0.25, 0.25, 0.2638], ["Si", 0.0, 0.5, 0.2638], ["Si", 0.25, 0.75, 0.2638], ["Si", 0.5, 0.0, 0.2638], ["Si", 0.75, 0.25, 0.2638], ["Si", 0.5, 0.5, 0.2638], ["Si", 0.75, 0.75, 0.2638], ["Si", 0.125, 0.375, 0.2198], ["Si", 0.375, 0.125, 0.2198], ["Si", 0.125, 0.875, 0.2198], ["Si", 0.375, 0.625, 0.2198], ["Si", 0.625, 0.375, 0.2198], ["Si", 0.875, 0.125, 0.2198], ["Si", 0.625, 0.875, 0.2198], ["Si", 0.875, 0.625, 0.2198], ["Si", 0.0, 0.25, 0.1759], ["Si", 0.25, 0.0, 0.1759], ["Si", 0.0, 0.75, 0.1759], ["Si", 0.25, 0.5, 0.1759], ["Si", 0.5, 0.25, 0.1759], ["Si", 0.75, 0.0, 0.1759], ["Si", 0.5, 0.75, 0.1759], ["Si", 0.75, 0.5, 0.1759], ["Si", 0.125, 0.125, 0.1319], ["Si", 0.375, 0.375, 0.1319], ["Si", 0.125, 0.625, 0.1319], ["Si", 0.375, 0.875, 0.1319], ["Si", 0.625, 0.125, 0.1319], ["Si", 0.875, 0.375, 0.1319], ["Si", 0.625, 0.625, 0.1319], ["Si", 0.875, 0.875, 0.1319], ["Si", 0.0052, 0.9967, 0.0884], ["Si", 0.2474, 0.2532, 0.0885], ["Si", 0.0006, 0.4997, 0.0873], ["Si", 0.2493, 0.751, 0.0869], ["Si", 0.4985, 0.0011, 0.0866], ["Si", 0.7498, 0.2486, 0.0871], ["Si", 0.5014, 0.4947, 0.0872], ["Si", 0.7471, 0.7506, 0.0887], ["Si", 0.1215, 0.3728, 0.0419], ["Si", 0.3697, 0.1292, 0.0445], ["Si", 0.1272, 0.874, 0.0411], ["Si", 0.3737, 0.6229, 0.0442], ["Si", 0.6234, 0.3669, 0.0409], ["Si", 0.8787, 0.1214, 0.046], ["Si", 0.6215, 0.8723, 0.0427], ["Si", 0.8718, 0.6242, 0.0457], ["Si", 0.0144, 0.2258, 0.9995], ["Si", 0.2284, 0.0285, 0.9997], ["Si", 0.9767, 0.7641, 0.0018], ["Si", 0.272, 0.4772, 0.0011], ["Si", 0.4748, 0.2611, 0.9969], ["Si", 0.7785, 0.9723, 0.0048], ["Si", 0.5204, 0.7196, 0.0008], ["Si", 0.7305, 0.5188, 0.002], ["Hf", 0.2574, 0.814, 0.7517], ["Hf", 0.0501, 0.0394, 0.7364], ["O", 0.7833, 0.4122, 0.8003], ["O", 0.4492, 0.8143, 0.7637], ["Al", 0.2761, 0.4212, 0.9078], ["Hf", 0.3407, 0.4163, 0.6722], ["O", 0.8745, 0.6753, 0.7158], ["O", 0.5173, 0.0138, 0.7949], ["O", 0.7224, 0.1881, 0.8061], ["Al", 0.9447, 0.8836, 0.6478], ["O", 0.9468, 0.1891, 0.8422], ["O", 0.5109, 0.496, 0.4944], ["O", 0.2706, 0.3552, 0.7997], ["O", 0.0079, 0.936, 0.8532], ["O", 0.5049, 0.745, 0.8393], ["O", 0.395, 0.2272, 0.7192], ["Hf", 0.1076, 0.801, 0.8366], ["Al", 0.3876, 0.3407, 0.7612], ["Hf", 0.8821, 0.8092, 0.7555], ["O", 0.8495, 0.0863, 0.532], ["O", 0.5579, 0.4446, 0.5809], ["O", 0.0898, 0.8336, 0.6295], ["O", 0.1805, 0.4327, 0.5544], ["Al", 0.8537, 0.3625, 0.9261], ["Al", 0.8164, 0.2941, 0.8421], ["O", 0.4586, 0.0058, 0.4885], ["Al", 0.8929, 0.5884, 0.6686], ["Hf", 0.8938, 0.5529, 0.8319], ["O", 0.2179, 0.5236, 0.9496], ["O", 0.95, 0.4179, 0.5657], ["O", 0.0372, 0.4503, 0.7942], ["O", 0.5706, 0.0793, 0.569], ["O", 0.0992, 0.1897, 0.7718], ["Hf", 0.5506, 0.2591, 0.5915], ["Hf", 0.0915, 0.3987, 0.6121], ["O", 0.6271, 0.6211, 0.9886], ["O", 0.3185, 0.275, 0.916], ["O", 0.4283, 0.4708, 0.7284], ["O", 0.2061, 0.6678, 0.7919], ["O", 0.283, 0.5341, 0.6297], ["O", 0.6626, 0.319, 0.7185], ["Hf", 0.398, 0.7456, 0.8952], ["Al", 0.3277, 0.7765, 0.537], ["Hf", 0.8115, 0.3126, 0.6732], ["Hf", 0.1321, 0.2334, 0.8362], ["O", 0.5146, 0.1809, 0.9536], ["O", 0.6706, 0.6429, 0.5778], ["O", 0.0653, 0.6159, 0.8669], ["O", 0.2926, 0.7656, 0.4845], ["Al", 0.5491, 0.5684, 0.5418], ["O", 0.0014, 0.9427, 0.4837], ["O", 0.8763, 0.8687, 0.9875], ["Al", 0.7771, 0.1285, 0.7562], ["Hf", 0.8787, 0.2724, 0.5323], ["O", 0.8602, 0.7445, 0.6337], ["O", 0.6468, 0.0689, 0.728], ["O", 0.0757, 0.8672, 0.7651], ["Hf", 0.7515, 0.0538, 0.5886], ["O", 0.0225, 0.6586, 0.5492], ["O", 0.7272, 0.0406, 0.9624], ["O", 0.1182, 0.1258, 0.4501], ["O", 0.2099, 0.0425, 0.6229], ["Hf", 0.0423, 0.3521, 0.7401], ["O", 0.6834, 0.1811, 0.6456], ["O", 0.1279, 0.6183, 0.4531], ["O", 0.697, 0.8201, 0.7758], ["O", 0.7863, 0.471, 0.9571], ["O", 0.6549, 0.8997, 0.6192], ["Al", 0.7442, 0.7778, 0.595], ["Al", 0.6344, 0.6942, 0.8095], ["O", 0.5721, 0.8304, 0.6986], ["O", 0.8793, 0.0137, 0.7791], ["O", 0.1932, 0.3997, 0.7131], ["O", 0.774, 0.8358, 0.4776], ["Al", 0.4291, 0.0536, 0.5405], ["O", 0.1184, 0.1244, 0.9862], ["O", 0.5172, 0.1503, 0.8684], ["Al", 0.5209, 0.907, 0.6518], ["O", 0.3169, 0.6899, 0.7088], ["O", 0.4649, 0.0569, 0.665], ["O", 0.384, 0.3837, 0.9858], ["O", 0.7375, 0.2553, 0.5727], ["O", 0.0313, 0.5682, 0.6352], ["O", 0.2733, 0.8806, 0.8141], ["O", 0.2332, 0.2875, 0.6407], ["Al", 0.5622, 0.1619, 0.8149], ["O", 0.1505, 0.3862, 0.8722], ["O", 0.9899, 0.4492, 0.4829], ["O", 0.7904, 0.2971, 0.4798], ["Al", 0.5609, 0.1872, 0.6907], ["Hf", 0.2027, 0.5149, 0.8255], ["Al", 0.3716, 0.6663, 0.616], ["Al", 0.8883, 0.032, 0.8396], ["O", 0.4584, 0.747, 0.9531], ["O", 0.0264, 0.6971, 0.9586], ["O", 0.6382, 0.6452, 0.455], ["O", 0.2339, 0.1088, 0.8578], ["O", 0.5238, 0.3115, 0.7913], ["O", 0.95, 0.7177, 0.8057], ["O", 0.9245, 0.0292, 0.6212], ["O", 0.4381, 0.6731, 0.5606], ["Hf", 0.6621, 0.113, 0.9106], ["Al", 0.6305, 0.5393, 0.6209], ["O", 0.7534, 0.0161, 0.8682], ["O", 0.5087, 0.6054, 0.6519], ["O", 0.7477, 0.2664, 0.8957], ["O", 0.2977, 0.0008, 0.9542], ["O", 0.9295, 0.9254, 0.7021], ["Hf", 0.3599, 0.1056, 0.906], ["Al", 0.0764, 0.6932, 0.5994], ["O", 0.9579, 0.2773, 0.9548], ["O", 0.3847, 0.8272, 0.6352], ["O", 0.7405, 0.6326, 0.8437], ["O", 0.2574, 0.2781, 0.4874], ["O", 0.9271, 0.4417, 0.7004], ["Al", 0.4345, 0.8945, 0.8228], ["Al", 0.0435, 0.5125, 0.5306], ["Al", 0.0586, 0.1328, 0.6229], ["O", 0.215, 0.7649, 0.896], ["O", 0.8877, 0.2105, 0.725], ["Al", 0.2332, 0.2763, 0.5421], ["O", 0.8096, 0.8834, 0.5607], ["O", 0.4882, 0.3072, 0.6499], ["O", 0.2379, 0.9861, 0.7209], ["O", 0.7598, 0.4923, 0.6492], ["Al", 0.8633, 0.9294, 0.5094], ["O", 0.6307, 0.1322, 0.4531], ["O", 0.3322, 0.5477, 0.8742], ["Al", 0.5826, 0.9207, 0.7492], ["Hf", 0.4896, 0.6607, 0.7188], ["Hf", 0.2835, 0.1206, 0.6772], ["O", 0.0924, 0.1351, 0.6832], ["Al", 0.2458, 0.8908, 0.6086], ["O", 0.097, 0.2139, 0.5706], ["Al", 0.6452, 0.411, 0.7682], ["O", 0.3339, 0.9298, 0.5584], ["O", 0.4234, 0.9245, 0.8803], ["O", 0.2343, 0.7333, 0.5836], ["Al", 0.1262, 0.6458, 0.9212], ["O", 0.6039, 0.5776, 0.7677], ["O", 0.9627, 0.2742, 0.6356], ["O", 0.8977, 0.4169, 0.8746], ["O", 0.3812, 0.209, 0.5594]]}, "definitions": "The barrier for holes is the channel's valence edge less the insulator's, and that for electrons is the insulator's conduction edge less the channel's. By our own rule, the glass's valence edge passes over one filled level for every 20 anions, which in oxides usually puts it 0.2 to 0.7 eV under the highest, and with nitrogen can put it further. Its conduction edge passes over up to as many empty levels that are spread over fewer than ten atoms.", "run_times": ["r²SCAN and HSE06 on the channel's crystal in our DFT code (8 atoms): 26 s on 16 vCPUs (Intel Xeon).", "melt, quench and vibrations of the glass with PET-MAD, 6 runs (108 atoms): 1,012 to 2,528 s each on 4 vCPUs (AMD EPYC, Intel Xeon).", "r²SCAN relaxation of the glass in our DFT code, 6 runs (108 atoms): 90 to 277 s each on 16 vCPUs (AMD EPYC, Intel Xeon).", "levels of the glass in our DFT code, once with HSE06 and twice with dielectric-dependent PBE0, 6 runs (108 atoms): 257 to 540 s each on 16 vCPUs (AMD EPYC, Intel Xeon).", "melt and quench of the insulator on the channel with PET-MAD, 10 runs (231 atoms): 638 to 1,992 s each on 16 vCPUs (AMD EPYC, Intel Xeon).", "r²SCAN relaxation of the stack in our DFT code, 10 runs (231 atoms): 104 to 374 s each on 16 vCPUs (AMD EPYC, Intel Xeon)."]}